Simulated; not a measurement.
{"formula": "LuCuO2", "space_group": "P6_3/mmc", "property": "refractive index and optical absorption", "method": {"name": "r²SCAN by independent particles, moved to HSE06's gap, without excitons, local fields, phonons or spin–orbit coupling", "program": "our DFT code", "known_error": "In our tests on 54 crystals with direct gaps over 1.2 eV, it missed the refractive index measured below the gap by 3% on average, while Abbe numbers were about a quarter too high, and absorption near the edge was often only half the measured."}, "notes": ["r²SCAN puts lutetium's filled 4f level too high, so it may form the valence top here or mix into it, where a real crystal's doesn't.", "The onsets share the error of HSE06's gap. In our tests on 80 compounds of Cu or Ag, HSE06 missed the measured gap by 0.35 eV on average, and was usually too narrow.", "The remaining notes are on the crystal's structure and ground state.", "r²SCAN binds monovalent Cu in oxides too weakly against divalent Cu and the metal, by about 0.1 eV for each Cu atom in our test against measurement. So it makes Cu₂O unstable against CuO and Cu, though the real one is stable.", "r²SCAN puts Cu's and Ag's filled d levels too high, so such a compound's gap is typically 0.8 to 1.5 eV too narrow, and can close."], "values": {"refractive_index_at_long_wavelengths": 2.08, "electronic_permittivity": 4.34, "refractive_index_at_589_nm": 2.16, "refractive_index_at_589_nm_by_polarisation": {"across c": 2.22, "along c": 2.03}, "birefringence_at_long_wavelengths": 0.147, "birefringence_at_589_nm": 0.184, "abbe_number": 19, "onset_of_direct_absorption_at_1_per_μm_eV": 4.26, "onset_above_band_gap_eV": 0.35, "onset_of_direct_absorption_at_10_per_μm_eV": 4.34, "direct_absorption_at_589_nm_per_μm": 0, "efficiency_of_an_ideal_solar_cell_0.5_μm_thick_by_direct_absorption_percent": 0.0}, "structure": {"cell": {"a": 3.427, "c": 11.379}, "sites": [["Lu", "2a", 0, 0, 0], ["Cu", "2c", "1/3", "2/3", 0.25], ["O", "4f", "1/3", "2/3", 0.0905]], "relaxed_in": "r²SCAN", "starting_structure": "a calculated one from the Alexandria database"}, "ground_state": {"method": "r²SCAN", "program": "our DFT code", "energy_above_hull_meV_per_atom": 31, "magnetic_order": "none"}, "notes_on_the_results": {"notes": ["Every transition is moved up by 1.23 eV, which makes the least direct gap 4.13 eV, as in HSE06. The band gap in HSE06 is 3.91 eV, and without phonons nothing is absorbed between the two.", "The transition across r²SCAN's least direct gap, at Γ, is forbidden or nearly so: its Kane energy 2|p|²/m is under 0.01 eV. The first transition at that point whose mean Kane energy is 1 eV or more lies 1.63 eV higher.", "Some polarisation reaches 1 per μm at 4.26 eV, and at 4.45 eV all of them do, a spread of 0.19 eV. By axis, it is first reached at 4.26 eV across c and 4.45 eV along c.", "Up to 11 eV, the mean ε₂, smoothed, has peaks of 9.0 at 5.2 eV, 2.7 at 6.5 eV, 2.7 at 7.2 eV and 5.2 at 8.7 eV.", "The remaining notes are on the crystal's structure and ground state.", "An estimate puts this formula's other structure higher. It rests on a stored DFT result in VASP's r²SCAN, shifted by a fit to the scale of our DFT code's r²SCAN. Only the shift depends on a structure that a learned potential relaxed."]}, "run_times": {"this_property": ["Our DFT code, HSE06 single point with band energies (8 atoms, 98 k-points, bands at 3 k-points): 66 s on 16 vCPUs (Intel Xeon).", "Our DFT code, r²SCAN single point with independent-particle optics, 2 runs (8 atoms, 192 k-points): 6 s (1 k-point for the optics, 24 empty bands) and 1.9 min (36 empty bands) on 4 vCPUs (AMD EPYC).", "Together these used 26 vCPU-minutes."]}}